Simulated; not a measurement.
{"formula": "Ag2Ru2O7", "space_group": "C2/m", "property": "lattice thermal conductivity", "of": {"temperature_K": 600}, "method": {"name": "the phonons' Boltzmann equation with three-phonon, four-phonon and isotope scattering but none by spins, and wave-like tunnelling between branches, on forces from r²SCAN", "program": "The DFT code, phono3py 4.13 and FourPhonon 1.3, with our own scripts for the force constants", "known_error": "In our tests near 300 K, some in PBEsol, crystals that were too anharmonic for this method or had imaginary modes came out at 0.3 to 4 times the measured value."}, "notes": ["The crystal is taken as perfectly ordered, and any mixing of its elements on one kind of site, as in a solid solution, would usually lower the conductivity, and greatly if their masses differ widely.", "The forces are those of the antiferromagnetic state that was calculated, at 0 K. Heat that the spins carry is left out, and so is their scattering of phonons. That scattering would lower the lattice's part, above all where the spins are disordered. In our test at 300 K, MnF₂, MnO and MnTe, and NiO and Fe₂O₃ with a U, came out at 0.7 to 1.4 times their measured conductivities, but Cr₂O₃ at 3.4 times.", "An element's sites are numbered in the order in which the structure lists them.", "Wavevectors q are in the reciprocal axes of the conventional cell. After ≡ comes the shortest equivalent one.", "The remaining notes are on the crystal's structure and ground state.", "r²SCAN can choose the wrong magnetic order, or give one to a crystal that really has none."], "caution": "Some of these results are doubtful; see the notes after them.", "structure": {"cell": {"a": 6.342, "b": 9.671, "c": 5.59, "beta": 99.81}, "sites": [["Ag", "4g", 0, 0.3124, 0], ["Ru", "4i", 0.2581, 0, 0.3872], ["O", "2c", 0, 0, 0.5], ["O", "4i", 0.4268, 0, 0.6894], ["O", "8j", 0.2261, 0.1532, 0.2147]], "relaxed_in": "r²SCAN", "starting_structure": "a calculated one from the Alexandria database"}, "values": {"conductivity_W_per_m_K": null}, "ground_state": {"method": "r²SCAN", "program": "dft", "energy_above_hull_meV_per_atom": 40, "magnetic_order": "antiferromagnetic"}, "notes_on_the_results": {"notes": ["The conductivity isn't settled, since at 600 K the calculated widths of its phonons are on average 20.5% of their frequencies, counting none as over 100%, and we trust this perturbation theory only up to 8%. Without four-phonon scattering, whose calculated rates are unsure once they are so high, the mean width would be 8.8%. The fitted force constants give no imaginary phonon.", "The solution itself came to 0.97 W/(m K), as a mean over directions. That and the figures below may be far off, and count as no values. In our tests, crystals that were too anharmonic mostly came out at 0.4 to 0.9 times their measured conductivities, but CuI at 4 times. The force constants were fitted to the forces in 64 randomly displaced supercells, without the long-range forces of Born charges, which couldn't be calculated.", "By direction, the solution came to 1.54 W/(m K) along a, 0.61 along b and 0.87 along c, and its principal values are 0.61, 0.69 and 1.61. The lowest lies along b.", "The heat capacity is 2.51 MJ/(m³ K). In displacements as large as classical thermal motion's, the cubic forces are 25% of the harmonic ones. The strongest bonds set that figure, which says little of a loosely held atom. Over all the modes, most of which carry little heat, the phonons' widths are on average 20.5% of their frequencies, and would be 8.8% without four-phonon scattering. Four-phonon collisions make 37% of the scattering of those that carry the heat.", "Half of the heat is carried by phonons below 53 cm⁻¹, and nine tenths below 291, in a spectrum that reaches 819 and whose widest gap runs from 471 to 637. Half is carried by free paths of over 1.0 nm, in modes that hold 3.7% of the heat capacity. Half is carried by phonons that are faster than 2.0 km/s, and half by those that live longer than 0.51 ps. These medians follow whichever modes still carry the heat, so more scattering can raise them. Those figures are of the mean over directions. In the worst one, half of the heat is carried by modes that hold 0.47% of the heat capacity, and the carriers' velocities have a median component that way of 1.1 km/s, and their lifetimes a median of 1.9 ps. In the best, those are 4.1%, 2.1 km/s and 0.24 ps.", "By frequency, in steps of 50 cm⁻¹ from zero, the shares of the heat are 48, 13, 9, 7, 7, 8 and 5%, with 3% above 350. By branch, counted from the lowest at each wavevector, the first 6 carry 15, 22, 17, 4, 1 and 1%, and the other 27 together 40%.", "These are the 8 modes with the largest shares of the heat on this mesh of 810 wavevectors, each with its number of equivalent wavevectors, its frequency, speed and lifetime, and their joint share: branch 3 at q = (1/9, 0, 0), ×2, 35 cm⁻¹, 5.7 km/s, 3.2 ps, 2.4%; branch 2 at q = (0, 1/5, 1/9), ×4, 18 cm⁻¹, 2.6 km/s, 5.9 ps, 1.9%; branch 3 at q = (0, 0, 1/9), ×2, 26 cm⁻¹, 3.9 km/s, 4.5 ps, 1.9%; branch 3 at q = (0, 1/5, 0), ×2, 22 cm⁻¹, 3.1 km/s, 6.0 ps, 1.7%; branch 3 at q = (1/9, 1/5, 0), ×4, 40 cm⁻¹, 4.9 km/s, 1.4 ps, 1.6%; branch 3 at q = (0, 1/5, 1/9), ×4, 34 cm⁻¹, 3.4 km/s, 2.2 ps, 1.2%; branch 3 at q = (1/9, 1/5, −1/9), ×4, 48 cm⁻¹, 5.3 km/s, 0.97 ps, 1.2%; branch 2 at q = (0, 0, 1/9), ×2, 13 cm⁻¹, 2.0 km/s, 9.4 ps, 1.1%. The modes nearest Γ also stand for the longer waves that the mesh misses, so their shares, and those of the lowest frequencies, depend on the mesh. The four-phonon rates are sampled at random, so the lifetime and share of a mode that is scattered mostly that way can be far off.", "It would be 36% higher without four-phonon scattering, the same with one isotope of each element, and 1% lower by relaxation times, which treat every collision as resisting the flow. Tunnelling between modes gives 56% of it, or 0.54 W/(m K), which is left out of the shares of the heat above. Our own correction for the longest sound waves, which phono3py's mesh samples poorly, gives 4% of the conductivity. In grains of 100 nm, whose walls scatter every phonon, it is 0.95 W/(m K), or 98% as much. That includes 0.55 W/(m K) of tunnelling, which was calculated again with the walls' scattering added to the modes' widths. Of the heat in those grains, tunnelling aside, half is carried below 57 cm⁻¹ and nine tenths below 296, and the lowest three branches carry 52%. With tunnelling, the conductivity within such a grain is 1.51 W/(m K) along a, 0.60 along b and 0.85 along c. Tunnelling isn't calculated again for the mean values without four-phonon scattering and with one isotope of each element, but is held at 0.54 W/(m K).", "By the fitted force constants, the lowest optical mode at Γ is 58 cm⁻¹, with 64% of its kinetic energy on O (59% on O3), 26% on Ru and 10% on Ag; and the lowest mode of the waves that double the cell, at the zone-boundary point q = (1, 0, 0) ≡ (0, 1, 0), is 26 cm⁻¹, with 42% of its kinetic energy on Ag, 39% on Ru and 19% on O. Under 40 cm⁻¹ the fit can be off by tens of cm⁻¹, and can hide a weak instability. A mode can be low because its atoms are heavy, so these shares needn't show which atom is held most loosely.", "At 600 K its phonons are strongly damped. Heat then also shifts their frequencies, which is left out, and can change the value by a third or more.", "A separate calculation of its harmonic spectrum, by frozen waves, found no imaginary mode at its own wavevectors.", "The remaining notes are on the crystal's structure and ground state.", "The crystal lies 40 meV per atom above another structure of this formula, one built by analogy with a form of Ag₂Ir₂O₇, in space group Fd-3m.", "Without a U, the gap in r²SCAN of a compound with moments on an open d shell can be several times too narrow.", "The ground state leaves out spin–orbit coupling, which is strong on Ru, and can change or remove the moments, and with them the order and any gap."]}, "run_times": {"this_property": ["Drawing of randomly displaced supercells: 2 s on 4 vCPUs (AMD EPYC).", "r²SCAN single point, 68 runs (spin-polarised): from 47 s (66 atoms, 24 k-points) to 6.2 min (110 atoms, 3×3×3 k-mesh) on 16 vCPUs (AMD EPYC), summing to 2.7 h.", "PBEsol+U single point, 10 runs (22 atoms, spin-polarised): from 7 s (18 k-points, light settings) to 21 s (30 k-points) on 4 vCPUs (AMD EPYC), summing to 2.0 min.", "PBEsol+U single point, 2 runs (22 atoms, spin-polarised): 16 s (144 k-points) and 25 s (288 k-points) on 16 vCPUs (AMD EPYC).", "PBEsol+U search for the lowest filling of the orbitals, 2 runs (22 atoms, 12 k-points, spin-polarised, light settings): 11 to 17 s each on 4 vCPUs (AMD EPYC).", "PBEsol+U relaxation (22 atoms, 60 k-points, spin-polarised, 8 steps): 24 s on 16 vCPUs (AMD EPYC).", "PBEsol+U single point with band energies, 3 runs (22 atoms, 288 k-points, spin-polarised): from 21 s (bands at 11 k-points) to 46 s (bands at 222 k-points) on 16 vCPUs (AMD EPYC), summing to 99 s.", "phono3py and FourPhonon, phonon Boltzmann transport with three-phonon scattering and randomly sampled four-phonon processes, after a fit of force constants to given forces (11 atoms, 810 three-phonon q-points): 9.3 min on 16 vCPUs (AMD EPYC).", "Together these used 46 vCPU-hours."]}}